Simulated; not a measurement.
{"formula": "Na4CoO3", "space_group": "Cc", "property": "Bader charges", "method": {"name": "r²SCAN+U (U = 2.3 eV on Co), with Bader's analysis of the density", "program": "our DFT code", "known_error": "In our tests on over 100 crystals, our DFT code's and VASP's mean charges of an element differed by 0.01 e in the median, and by about 0.3 e at most, in perchlorates, where our DFT code's match a calculation with all the electrons."}, "notes": ["A Bader charge is not an oxidation state: in a salt it's usually smaller, and in an alloy it also counts how the atoms share the space.", "Our own script averages the atoms' charges, and gives any maximum of the density on a bond between two like atoms of a non-metal or metalloid to those atoms.", "The remaining notes are on the crystal's structure and ground state.", "In our tests on oxides, the gap in r²SCAN with a U missed measured ones by 0.5 eV on average, and was about as often too wide as too narrow.", "r²SCAN+U can choose the wrong magnetic order, or give one to a crystal that really has none."], "structure": {"cell": {"a": 10.946, "b": 5.721, "c": 8.092, "beta": 113.69}, "sites": [["Na", "4a", 0, 0.1555, 0], ["Na", "4a", 0.0966, 0.3417, 0.6856], ["Na", "4a", 0.1968, 0.2122, 0.4044], ["Na", "4a", 0.2729, 0.3355, 0.0889], ["Co", "4a", 0.3693, 0.1459, 0.8056], ["O", "4a", 0.0333, 0.4917, 0.395], ["O", "4a", 0.2014, 0.0051, 0.6629], ["O", "4a", 0.3193, 0.4488, 0.8476]], "relaxed_in": "r²SCAN+U (U = 2.3 eV on Co)", "starting_structure": "a measured one from the Crystallography Open Database"}, "values": {"mean_charges_e": {"Na": 0.84, "Co": 0.99, "O": -1.45}, "mean_basin_volumes_Å3": {"Na": 9.3, "Co": 18.2, "O": 20.2}}, "ground_state": {"method": "r²SCAN+U", "program": "our DFT code", "energy_above_hull_meV_per_atom": 0, "magnetic_order": "antiferromagnetic"}, "notes_on_the_results": {"notes": ["The remaining notes are on the crystal's structure and ground state.", "The crystal's relaxation began in space group P1 with 16 atoms in the primitive cell, and ended within 0.03 Å of the higher symmetry of space group Cc."]}, "run_times": {"this_property": ["Our DFT code, r²SCAN+U single point with Bader charges (32 atoms, 96 k-points, spin-polarised): 2.8 min on 16 vCPUs (AMD EPYC)."]}}